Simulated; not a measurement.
{"series": "Responses to fields and strains: AlN with 8 Ca on cation sites and 8 Si on cation sites, in a cell of 48 formula units, as a film", "what_changes": "the strain", "about": "These values are gathered from the members' own records, and the series may have further members that aren't given here. A pair of members is compared in the methods that have both. The methods disagree on it if two put it in opposite orders, each by more than any stated margin, and it's otherwise too close to tell if one is within that margin. Signs are counted likewise. A percentage is null where the mean size is within the margin. Agreement between methods doesn't show that they're right.", "quantities": [{"quantity": "the wurtzite phase's static permittivity along c", "methods_and_checks": ["DFT, for one domain at 0 K, from structures that the learned potential PET-MAD proposed. Each functional has its own relaxations. Against measurements, the static permittivity of stress-free cells in r²SCAN+rVV10 had errors of −35 to +15% (9 values) in AlN and its alloys."], "members": [{"member": "-3%", "r²SCAN+rVV10": 10.85, "r²SCAN": 11.64, "PBEsol": 11.34, "LDA": 10.87}, {"member": "-2%", "r²SCAN+rVV10": 10.95, "r²SCAN": 11.78, "PBEsol": 11.43, "LDA": 10.95}, {"member": "-1%", "r²SCAN+rVV10": 10.95, "r²SCAN": 11.58, "PBEsol": 11.49, "LDA": 11.03}, {"member": "0%", "r²SCAN+rVV10": 10.88, "r²SCAN": 11.26, "PBEsol": 11.5, "LDA": 11.08}, {"member": "1%", "r²SCAN+rVV10": 10.79, "r²SCAN": 11.01, "PBEsol": 11.5, "LDA": 11.11}, {"member": "2%", "r²SCAN+rVV10": 10.73, "r²SCAN": 10.87, "PBEsol": 11.51, "LDA": 11.16}, {"member": "3%", "r²SCAN+rVV10": 10.72, "r²SCAN": 10.8, "PBEsol": 11.56, "LDA": 11.24}], "agreement": {"margin": 0.05, "all methods": {"on_each_member's_sign": {"agree": 7, "disagree": 0}, "on_each_pair's_order": {"agree": 1, "disagree": 17, "too_close_to_tell": 3}}, "r²SCAN against r²SCAN+rVV10": {"on_each_member's_sign": {"agree": 7, "disagree": 0}, "on_each_pair's_order": {"agree": 17, "disagree": 1, "too_close_to_tell": 3}, "mean_difference": 0.439, "mean_absolute_difference_as_percent_of_the_mean_size": 4.0, "mean_absolute_difference_in_changes_between_members_as_percent_of_their_mean_size": 324.6}, "PBEsol against r²SCAN+rVV10": {"on_each_member's_sign": {"agree": 7, "disagree": 0}, "on_each_pair's_order": {"agree": 2, "disagree": 10, "too_close_to_tell": 9}, "mean_difference": 0.637, "mean_absolute_difference_as_percent_of_the_mean_size": 5.9, "mean_absolute_difference_in_changes_between_members_as_percent_of_their_mean_size": 150.0}, "LDA against r²SCAN+rVV10": {"on_each_member's_sign": {"agree": 7, "disagree": 0}, "on_each_pair's_order": {"agree": 2, "disagree": 13, "too_close_to_tell": 6}, "mean_difference": 0.224, "mean_absolute_difference_as_percent_of_the_mean_size": 2.1, "mean_absolute_difference_in_changes_between_members_as_percent_of_their_mean_size": 214.8}}}, {"quantity": "the wurtzite phase's e33, in C/m²", "methods_and_checks": ["DFT, for one domain at 0 K, from structures that the learned potential PET-MAD proposed. Each functional has its own relaxations. Against measurements, the constants e of stress-free cells in r²SCAN+rVV10 had errors of −13 to +24% (14 values) in AlN and its alloys."], "members": [{"member": "-3%", "r²SCAN+rVV10": 0.47, "r²SCAN": 0.13, "PBEsol": 0.63, "LDA": 0.78}, {"member": "-2%", "r²SCAN+rVV10": 0.64, "r²SCAN": 0.29, "PBEsol": 0.81, "LDA": 0.96}, {"member": "-1%", "r²SCAN+rVV10": 0.83, "r²SCAN": 0.56, "PBEsol": 0.99, "LDA": 1.14}, {"member": "0%", "r²SCAN+rVV10": 1.04, "r²SCAN": 0.86, "PBEsol": 1.19, "LDA": 1.33}, {"member": "1%", "r²SCAN+rVV10": 1.26, "r²SCAN": 1.13, "PBEsol": 1.4, "LDA": 1.52}, {"member": "2%", "r²SCAN+rVV10": 1.48, "r²SCAN": 1.38, "PBEsol": 1.62, "LDA": 1.73}, {"member": "3%", "r²SCAN+rVV10": 1.69, "r²SCAN": 1.61, "PBEsol": 1.84, "LDA": 1.95}], "agreement": {"margin": 0.015, "all methods": {"on_each_member's_sign": {"agree": 7, "disagree": 0}, "on_each_pair's_order": {"agree": 21, "disagree": 0}}, "r²SCAN against r²SCAN+rVV10": {"on_each_member's_sign": {"agree": 7, "disagree": 0}, "on_each_pair's_order": {"agree": 21, "disagree": 0}, "mean_difference": -0.207, "mean_absolute_difference_as_percent_of_the_mean_size": 19.6, "mean_absolute_difference_in_changes_between_members_as_percent_of_their_mean_size": 24.8}, "PBEsol against r²SCAN+rVV10": {"on_each_member's_sign": {"agree": 7, "disagree": 0}, "on_each_pair's_order": {"agree": 21, "disagree": 0}, "mean_difference": 0.153, "mean_absolute_difference_as_percent_of_the_mean_size": 14.4, "mean_absolute_difference_in_changes_between_members_as_percent_of_their_mean_size": 2.4}, "LDA against r²SCAN+rVV10": {"on_each_member's_sign": {"agree": 7, "disagree": 0}, "on_each_pair's_order": {"agree": 21, "disagree": 0}, "mean_difference": 0.286, "mean_absolute_difference_as_percent_of_the_mean_size": 27.0, "mean_absolute_difference_in_changes_between_members_as_percent_of_their_mean_size": 6.2}}}, {"quantity": "the wurtzite phase's d33 with its plane clamped, in pm/V", "methods_and_checks": ["DFT, for one domain at 0 K, from structures that the learned potential PET-MAD proposed. Each functional has its own relaxations. Against measurements, the constants d of stress-free cells in r²SCAN+rVV10 had errors of −22 to +28% (9 values) in AlN and its alloys."], "members": [{"member": "-3%", "r²SCAN+rVV10": 1.36, "r²SCAN": 0.4, "PBEsol": 1.92, "LDA": 2.23}, {"member": "-2%", "r²SCAN+rVV10": 1.96, "r²SCAN": 0.93, "PBEsol": 2.6, "LDA": 2.92}, {"member": "-1%", "r²SCAN+rVV10": 2.67, "r²SCAN": 1.85, "PBEsol": 3.39, "LDA": 3.68}, {"member": "0%", "r²SCAN+rVV10": 3.5, "r²SCAN": 2.95, "PBEsol": 4.31, "LDA": 4.54}, {"member": "1%", "r²SCAN+rVV10": 4.48, "r²SCAN": 4.08, "PBEsol": 5.38, "LDA": 5.56}, {"member": "2%", "r²SCAN+rVV10": 5.56, "r²SCAN": 5.22, "PBEsol": 6.66, "LDA": 6.78}, {"member": "3%", "r²SCAN+rVV10": 6.79, "r²SCAN": 6.49, "PBEsol": 8.2, "LDA": 8.3}], "agreement": {"margin": 0.05, "all methods": {"on_each_member's_sign": {"agree": 7, "disagree": 0}, "on_each_pair's_order": {"agree": 21, "disagree": 0}}, "r²SCAN against r²SCAN+rVV10": {"on_each_member's_sign": {"agree": 7, "disagree": 0}, "on_each_pair's_order": {"agree": 21, "disagree": 0}, "mean_difference": -0.629, "mean_absolute_difference_as_percent_of_the_mean_size": 16.7, "mean_absolute_difference_in_changes_between_members_as_percent_of_their_mean_size": 15.2}, "PBEsol against r²SCAN+rVV10": {"on_each_member's_sign": {"agree": 7, "disagree": 0}, "on_each_pair's_order": {"agree": 21, "disagree": 0}, "mean_difference": 0.877, "mean_absolute_difference_as_percent_of_the_mean_size": 23.3, "mean_absolute_difference_in_changes_between_members_as_percent_of_their_mean_size": 14.4}, "LDA against r²SCAN+rVV10": {"on_each_member's_sign": {"agree": 7, "disagree": 0}, "on_each_pair's_order": {"agree": 21, "disagree": 0}, "mean_difference": 1.1, "mean_absolute_difference_as_percent_of_the_mean_size": 29.2, "mean_absolute_difference_in_changes_between_members_as_percent_of_their_mean_size": 9.9}}}, {"quantity": "the wurtzite phase's thickness coupling kt², in %", "methods_and_checks": ["DFT, for one domain at 0 K, from structures that the learned potential PET-MAD proposed. Each functional has its own relaxations. Against measurements, the coupling of stress-free cells in r²SCAN+rVV10 had errors of −4 to +94% (7 values) in AlN and its alloys."], "members": [{"member": "-3%", "r²SCAN+rVV10": 0.7, "r²SCAN": 0.1, "PBEsol": 1.2, "LDA": 1.8}, {"member": "-2%", "r²SCAN+rVV10": 1.3, "r²SCAN": 0.3, "PBEsol": 2.0, "LDA": 2.8}, {"member": "-1%", "r²SCAN+rVV10": 2.2, "r²SCAN": 1.0, "PBEsol": 3.2, "LDA": 4.1}, {"member": "0%", "r²SCAN+rVV10": 3.6, "r²SCAN": 2.5, "PBEsol": 4.8, "LDA": 5.8}, {"member": "1%", "r²SCAN+rVV10": 5.6, "r²SCAN": 4.5, "PBEsol": 6.9, "LDA": 7.9}, {"member": "2%", "r²SCAN+rVV10": 8.0, "r²SCAN": 7.0, "PBEsol": 9.6, "LDA": 10.6}, {"member": "3%", "r²SCAN+rVV10": 10.8, "r²SCAN": 9.8, "PBEsol": 12.9, "LDA": 14.0}], "agreement": {"margin": 0.15, "all methods": {"on_each_member's_sign": {"agree": 6, "disagree": 0, "too_close_to_tell": 1}, "on_each_pair's_order": {"agree": 21, "disagree": 0}}, "r²SCAN against r²SCAN+rVV10": {"on_each_member's_sign": {"agree": 6, "disagree": 0, "too_close_to_tell": 1}, "on_each_pair's_order": {"agree": 21, "disagree": 0}, "mean_difference": -1.0, "mean_absolute_difference_as_percent_of_the_mean_size": 21.7, "mean_absolute_difference_in_changes_between_members_as_percent_of_their_mean_size": 4.5}, "PBEsol against r²SCAN+rVV10": {"on_each_member's_sign": {"agree": 7, "disagree": 0}, "on_each_pair's_order": {"agree": 21, "disagree": 0}, "mean_difference": 1.2, "mean_absolute_difference_as_percent_of_the_mean_size": 26.1, "mean_absolute_difference_in_changes_between_members_as_percent_of_their_mean_size": 14.6}, "LDA against r²SCAN+rVV10": {"on_each_member's_sign": {"agree": 7, "disagree": 0}, "on_each_pair's_order": {"agree": 21, "disagree": 0}, "mean_difference": 2.11, "mean_absolute_difference_as_percent_of_the_mean_size": 46.0, "mean_absolute_difference_in_changes_between_members_as_percent_of_their_mean_size": 18.9}}}, {"quantity": "the wurtzite phase's C33, in GPa", "methods_and_checks": ["DFT, for one domain at 0 K, from structures that the learned potential PET-MAD proposed. Each functional has its own relaxations. Against measurements, the stiffness of stress-free cells in r²SCAN+rVV10 had errors of −16 to +14% (19 values) in AlN and its alloys."], "members": [{"member": "-3%", "r²SCAN+rVV10": 347.0, "r²SCAN": 332.0, "PBEsol": 330.0, "LDA": 350.0}, {"member": "-2%", "r²SCAN+rVV10": 329.0, "r²SCAN": 314.0, "PBEsol": 311.0, "LDA": 329.0}, {"member": "-1%", "r²SCAN+rVV10": 312.0, "r²SCAN": 301.0, "PBEsol": 293.0, "LDA": 310.0}, {"member": "0%", "r²SCAN+rVV10": 297.0, "r²SCAN": 290.0, "PBEsol": 276.0, "LDA": 292.0}, {"member": "1%", "r²SCAN+rVV10": 282.0, "r²SCAN": 278.0, "PBEsol": 260.0, "LDA": 274.0}, {"member": "2%", "r²SCAN+rVV10": 266.0, "r²SCAN": 263.0, "PBEsol": 243.0, "LDA": 255.0}, {"member": "3%", "r²SCAN+rVV10": 249.0, "r²SCAN": 248.0, "PBEsol": 225.0, "LDA": 235.0}], "agreement": {"margin": 1.5, "all methods": {"on_each_member's_sign": {"agree": 7, "disagree": 0}, "on_each_pair's_order": {"agree": 21, "disagree": 0}}, "r²SCAN against r²SCAN+rVV10": {"on_each_member's_sign": {"agree": 7, "disagree": 0}, "on_each_pair's_order": {"agree": 21, "disagree": 0}, "mean_difference": -8.0, "mean_absolute_difference_as_percent_of_the_mean_size": 2.7, "mean_absolute_difference_in_changes_between_members_as_percent_of_their_mean_size": 16.2}, "PBEsol against r²SCAN+rVV10": {"on_each_member's_sign": {"agree": 7, "disagree": 0}, "on_each_pair's_order": {"agree": 21, "disagree": 0}, "mean_difference": -20.6, "mean_absolute_difference_as_percent_of_the_mean_size": 6.9, "mean_absolute_difference_in_changes_between_members_as_percent_of_their_mean_size": 7.6}, "LDA against r²SCAN+rVV10": {"on_each_member's_sign": {"agree": 7, "disagree": 0}, "on_each_pair's_order": {"agree": 21, "disagree": 0}, "mean_difference": -5.29, "mean_absolute_difference_as_percent_of_the_mean_size": 2.1, "mean_absolute_difference_in_changes_between_members_as_percent_of_their_mean_size": 17.6}}}]}